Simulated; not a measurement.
{"material": "amorphous SiO₂/largely crystalline HfO₂ with an oxide layer of 75% Al and 25% Sn", "family": "dipole layers between amorphous silica and largely crystalline hafnia", "design": {"dopant": "Sn", "codopant": "Al", "share": 75}, "added_cations_1e14_per_cm2": {"Al": 5.44, "Sn": 1.81}, "method": "Learned potentials made this structure. NEP89 quenched the two films, and PET-MAD relaxed them, and then, with every mass set to 25 u, melted the middle of the stack at 5000 K, held it at 3200 K for 4.5 ps, cooled it to 1400 K in 9 ps and then to 100 K, and relaxed it. r²SCAN at 500 eV (PAW, Γ point, dipole correction) then relaxed it for up to 12 steps, towards 0.12 eV/Å. Atoms tagged 0 stayed where the potentials put them, and those tagged 2 moved as one body. The undoped stacks' and crystalline oxides' values were calculated beforehand in the DFT code, with the same PAW files. A threshold shift is the vacuum step of a blank, which is the same stack with a layer of HfO₂, less this stack's.", "check_against_measurements": "This method missed its check: for six elements, differences between mean shifts were 0.32 V off, where 0.25 was allowed and predicting no change gives 0.44. That supports a large change's direction, and not its size. The other quantities are unchecked. Measured with Al alone, in other stacks: +40 mV for each 10¹⁴/cm² (Suarez-Segovia et al., IEEE Electron Device Letters), and +0.12 V for 0.56 nm of its oxide (Zheng et al., IEEE Transactions on Electron Devices, 2022). No measured shift was compared for Sn.", "limits": "There is no silicon channel, gate metal or fixed charge, and the layer was put at the interface by hand. The potentials have no explicit long-range electrostatics. PET-MAD's energies favour large dipoles more than r²SCAN's do, so it probably exaggerates differences between layers. The slab's free faces can set its gap. The melt's height is fixed by an assumed volume for each oxide, which the added thickness mostly repeats.", "note": "This is one small glass. Its step scatters from glass to glass by 0.6 to 1.2 V, depending on the layer, so only the mean of many is a prediction. A state's shares are as the DFT code divides it among the atoms, and another division would give other shares.", "zero_of_the_shifts": "The blank only adds HfO₂ to HfO₂, which should shift nothing, yet its vacuum step lies 0.26 ± 0.05 V from that of the stack with no layer, for an unknown cause. So the zero of these shifts is unsure by about that much, and those from the blank were mostly more negative than the measured ones. This layer's mean shift is negative from the blank and positive from the stack with no layer, so the calculation doesn't show which way it moves a threshold.", "threshold_shift_of_all_cells_V": {"mean": -0.05, "standard_error": 0.076, "cells": 117, "mean_from_the_stack_with_no_layer": 0.253}, "r2SCAN": {"vacuum_step_hafnia_less_silica_eV": -1.218, "slab_gap_eV": 3.447, "highest_filled_state_shares": {"Si": 0.0, "O": 0.95, "Hf": 0.04, "Al": 0.01, "Sn": 0.0}, "lowest_empty_state_shares": {"Si": 0.02, "O": 0.57, "Hf": 0.02, "Al": 0.03, "Sn": 0.34}, "threshold_shift_V": -0.31, "largest_force_left_eV_per_angstrom": 0.074, "dopants": {"Al": {"effective_coordination_number": 4.34, "oxygen_bond_angstrom": 1.818, "share_of_its_oxygens_on_Si": 0.04, "share_of_its_oxygens_on_Hf": 0.87}, "Sn": {"effective_coordination_number": 4.8, "oxygen_bond_angstrom": 2.002, "share_of_its_oxygens_on_Si": 0.2, "share_of_its_oxygens_on_Hf": 0.6}}, "Si_O_Si_bridges": 46, "oxygens_on_one_Si": 4, "O_O_bonds": 0}, "structure_from_the_learned_potentials": {"cell_angstrom": [10.5, 10.5, 29.0], "elements": "Si O O O O O O O O O Si O Si O O Si Si Si O O O O Si O O O O O Si O O Si O O O Si Si O O O O O O O O Si O Si O O Si Si Si O Si Si Si Si O O Si O O Si O O O Si O O Si O O O Hf Hf Hf O O Hf Hf O O O O Hf O O O Hf O O Hf O O O Hf O O Hf Hf Hf O Hf O O O O Hf O Hf O O O Hf Hf O O O O Hf O Hf O Hf O O O O Hf O O O O O O O Hf O O O O Hf Hf Al Al Al O O O Sn O O O O O Al O O Al O O Sn O Al", "tags": "101111111000101100001001001001001111110001001000101111111000110011000111211211111111222211121212121221211221222221112122212122121222112111211222111111111111111111111", "positions_angstrom": [[6.742, 4.286, 11.84], [1.604, 3.578, 8.746], [8.988, 1.697, 9.619], [10.343, 3.503, 10.792], [7.727, 5.535, 12.173], [8.143, 9.742, 10.017], [7.122, 0.017, 12.45], [5.778, 4.754, 10.573], [5.57, 9.447, 10.607], [5.848, 6.997, 9.109], [1.526, 3.075, 7.213], [8.261, 9.441, 5.482], [9.194, 2.408, 11.041], [1.726, 1.472, 7.148], [9.848, 7.124, 11.891], [0.41, 7.825, 12.884], [8.939, 3.014, 6.128], [4.393, 4.19, 7.155], [9.164, 0.213, 7.605], [5.529, 4.785, 6.097], [4.082, 1.134, 10.517], [5.599, 0.946, 6.311], [9.341, 0.075, 5.988], [10.177, 0.77, 15.004], [7.541, 5.536, 7.666], [2.897, 3.779, 6.55], [5.097, 8.822, 14.432], [0.413, 10.182, 5.726], [8.28, 0.438, 8.926], [0.032, 7.315, 14.338], [4.138, 5.215, 8.388], [7.196, 8.347, 6.114], [1.511, 5.319, 10.757], [7.387, 8.086, 11.934], [0.573, 10.204, 10.322], [0.542, 0.212, 11.883], [1.55, 9.171, 9.544], [5.855, 3.971, 13.137], [1.435, 9.415, 7.966], [3.192, 10.084, 6.077], [8.231, 4.339, 5.425], [9.852, 1.304, 12.043], [5.116, 2.912, 7.851], [6.744, 0.899, 8.64], [8.364, 6.734, 9.863], [7.1, 5.345, 6.107], [7.702, 2.66, 7.152], [7.386, 6.855, 8.61], [3.009, 9.336, 10.215], [7.171, 6.848, 5.427], [1.363, 3.804, 10.337], [4.876, 5.828, 9.712], [3.244, 1.735, 11.785], [7.773, 3.055, 11.501], [4.334, 10.172, 9.896], [8.354, 6.824, 11.474], [7.05, 9.508, 11.181], [1.708, 10.411, 6.709], [7.702, 8.119, 7.644], [9.097, 1.572, 5.336], [4.904, 3.018, 14.093], [1.893, 7.395, 12.347], [4.488, 10.1, 8.306], [6.295, 1.896, 7.449], [1.309, 7.604, 9.79], [2.02, 0.768, 12.283], [5.653, 8.899, 6.132], [4.717, 10.113, 6.697], [10.487, 3.394, 6.639], [2.504, 3.044, 11.197], [2.173, 6.747, 10.879], [3.769, 6.567, 10.626], [4.708, 5.97, 23.663], [1.055, 5.972, 19.996], [5.647, 7.738, 16.345], [6.147, 9.473, 22.137], [9.959, 2.985, 17.968], [3.599, 3.757, 14.691], [9.886, 6.327, 16.717], [7.816, 0.918, 19.538], [2.823, 7.674, 19.527], [6.5, 2.5, 20.155], [1.282, 2.503, 19.85], [6.621, 5.909, 19.868], [2.266, 5.972, 23.612], [0.896, 2.472, 22.131], [9.959, 9.472, 23.663], [5.032, 0.723, 21.845], [7.34, 7.803, 17.498], [1.381, 0.6, 15.871], [1.088, 9.445, 20.083], [10.281, 7.722, 21.849], [5.018, 10.361, 18.474], [5.033, 7.721, 21.85], [9.926, 8.863, 16.536], [10.282, 4.223, 21.847], [10.314, 9.311, 18.505], [2.266, 2.472, 23.605], [6.311, 9.556, 19.884], [8.813, 4.221, 23.24], [6.15, 2.472, 22.142], [5.139, 5.429, 18.341], [9.959, 5.972, 23.663], [7.582, 7.837, 19.549], [3.664, 5.812, 19.819], [5.032, 4.221, 21.849], [2.308, 0.72, 21.65], [0.222, 9.433, 12.802], [0.898, 5.973, 22.137], [2.266, 9.476, 23.61], [3.56, 4.22, 23.237], [7.517, 2.475, 23.619], [7.56, 4.218, 21.656], [3.577, 9.525, 19.677], [2.469, 4.089, 16.239], [2.236, 4.36, 19.54], [7.56, 0.727, 21.656], [2.238, 5.939, 15.847], [7.559, 7.722, 21.655], [4.707, 9.471, 23.661], [3.56, 0.72, 23.235], [5.789, 2.521, 15.36], [6.147, 5.971, 22.139], [3.559, 4.116, 17.938], [3.561, 7.72, 23.239], [7.517, 9.475, 23.61], [3.856, 1.405, 18.72], [2.31, 4.224, 21.651], [1.455, 7.726, 18.048], [8.812, 7.721, 23.239], [9.961, 2.47, 23.66], [10.281, 0.721, 21.845], [8.748, 9.611, 19.743], [4.717, 7.513, 18.296], [4.708, 2.469, 23.664], [1.421, 0.051, 17.819], [9.413, 0.714, 17.867], [2.256, 0.667, 19.542], [7.517, 5.973, 23.612], [6.538, 3.954, 18.055], [5.288, 5.868, 16.393], [2.31, 7.722, 21.655], [0.897, 9.472, 22.135], [8.813, 0.721, 23.24], [8.714, 7.58, 16.274], [6.68, 2.633, 16.857], [7.587, 3.973, 19.692], [3.163, 0.894, 15.127], [8.477, 2.619, 16.559], [0.918, 4.552, 17.971], [6.999, 9.415, 14.061], [9.033, 4.699, 18.778], [4.628, 9.552, 16.734], [8.949, 2.518, 19.665], [1.12, 2.546, 16.566], [9.458, 7.416, 19.082], [3.78, 9.788, 15.181], [4.327, 1.955, 12.958], [7.476, 10.482, 15.585], [10.283, 5.951, 18.483], [7.448, 7.701, 15.013], [6.578, 1.099, 17.9], [1.065, 7.474, 16.021], [2.164, 9.064, 15.405], [8.859, 0.87, 16.103]]}, "structure_after_r2SCAN": {"cell_angstrom": [10.5, 10.5, 29.0], "elements": "Si O O O O O O O O O Si O Si O O Si Si Si O O O O Si O O O O O Si O O Si O O O Si Si O O O O O O O O Si O Si O O Si Si Si O Si Si Si Si O O Si O O Si O O O Si O O Si O O O Hf Hf Hf O O Hf Hf O O O O Hf O O O Hf O O Hf O O O Hf O O Hf Hf Hf O Hf O O O O Hf O Hf O O O Hf Hf O O O O Hf O Hf O Hf O O O O Hf O O O O O O O Hf O O O O Hf Hf Al Al Al O O O Sn O O O O O Al O O Al O O Sn O Al", "tags": "101111111000101100001001001001001111110001001000101111111000110011000111211211111111222211121212121221211221222221112122212122121222112111211222111111111111111111111", "positions_angstrom": [[6.738, 4.277, 11.821], [1.604, 3.578, 8.746], [8.996, 1.69, 9.617], [10.319, 3.536, 10.761], [7.708, 5.532, 12.154], [8.15, 9.731, 10.001], [7.15, 0.024, 12.43], [5.772, 4.736, 10.554], [5.584, 9.423, 10.61], [5.848, 6.997, 9.109], [1.526, 3.075, 7.213], [8.261, 9.441, 5.482], [9.2, 2.416, 11.029], [1.726, 1.472, 7.148], [9.862, 7.06, 11.908], [0.41, 7.815, 12.875], [8.939, 3.014, 6.128], [4.393, 4.19, 7.155], [9.164, 0.213, 7.605], [5.529, 4.785, 6.097], [4.088, 1.097, 10.54], [5.599, 0.946, 6.311], [9.341, 0.075, 5.988], [10.24, 0.814, 14.993], [7.541, 5.536, 7.666], [2.897, 3.779, 6.55], [5.172, 8.88, 14.436], [0.413, 10.182, 5.726], [8.28, 0.438, 8.926], [0.081, 7.332, 14.348], [4.138, 5.215, 8.388], [7.196, 8.347, 6.114], [1.557, 5.293, 10.798], [7.429, 8.091, 11.936], [0.59, 10.175, 10.326], [0.545, 0.193, 11.883], [1.558, 9.141, 9.537], [5.86, 3.975, 13.124], [1.435, 9.415, 7.966], [3.192, 10.084, 6.077], [8.231, 4.339, 5.425], [9.888, 1.322, 12.024], [5.116, 2.912, 7.851], [6.744, 0.899, 8.64], [8.372, 6.734, 9.857], [7.1, 5.345, 6.107], [7.702, 2.66, 7.152], [7.386, 6.855, 8.61], [3.021, 9.297, 10.199], [7.171, 6.848, 5.427], [1.355, 3.796, 10.336], [4.879, 5.826, 9.707], [3.238, 1.7, 11.798], [7.772, 3.05, 11.484], [4.343, 10.145, 9.899], [8.364, 6.811, 11.471], [7.068, 9.5, 11.174], [1.708, 10.411, 6.709], [7.702, 8.119, 7.644], [9.097, 1.572, 5.336], [4.921, 3.032, 14.093], [1.897, 7.43, 12.322], [4.488, 10.1, 8.306], [6.295, 1.896, 7.449], [1.32, 7.567, 9.762], [2.036, 0.703, 12.311], [5.653, 8.899, 6.132], [4.717, 10.113, 6.697], [10.487, 3.394, 6.639], [2.447, 2.967, 11.188], [2.186, 6.739, 10.875], [3.781, 6.568, 10.627], [4.797, 6.013, 23.654], [1.122, 6.013, 19.985], [5.724, 7.766, 16.331], [6.236, 9.516, 22.128], [10.032, 3.027, 17.965], [3.63, 3.781, 14.697], [9.962, 6.367, 16.727], [7.894, 0.958, 19.524], [2.898, 7.719, 19.522], [6.575, 2.538, 20.142], [1.362, 2.544, 19.832], [6.7, 5.942, 19.865], [2.355, 6.015, 23.603], [0.985, 2.515, 22.122], [10.048, 9.514, 23.654], [5.121, 0.766, 21.836], [7.418, 7.835, 17.486], [1.441, 0.642, 15.867], [1.171, 9.476, 20.071], [10.37, 7.765, 21.84], [5.095, 10.404, 18.464], [5.122, 7.764, 21.841], [9.998, 8.9, 16.536], [10.371, 4.266, 21.838], [10.385, 9.349, 18.501], [2.355, 2.515, 23.596], [6.389, 9.601, 19.874], [8.901, 4.263, 23.231], [6.238, 2.514, 22.133], [5.209, 5.463, 18.326], [10.048, 6.014, 23.654], [7.654, 7.881, 19.542], [3.732, 5.857, 19.808], [5.121, 4.263, 21.84], [2.397, 0.762, 21.641], [0.152, 9.416, 12.783], [0.986, 6.015, 22.128], [2.355, 9.518, 23.601], [3.649, 4.262, 23.228], [7.606, 2.517, 23.61], [7.649, 4.26, 21.647], [3.66, 9.565, 19.663], [2.512, 4.135, 16.245], [2.308, 4.404, 19.53], [7.649, 0.77, 21.647], [2.313, 5.986, 15.834], [7.648, 7.764, 21.646], [4.796, 9.514, 23.652], [3.649, 0.763, 23.226], [5.834, 2.56, 15.353], [6.235, 6.013, 22.13], [3.623, 4.158, 17.924], [3.65, 7.763, 23.23], [7.606, 9.518, 23.601], [3.929, 1.443, 18.701], [2.399, 4.266, 21.642], [1.537, 7.773, 18.038], [8.9, 7.764, 23.23], [10.049, 2.513, 23.651], [10.37, 0.764, 21.836], [8.826, 9.647, 19.742], [4.808, 7.545, 18.285], [4.796, 2.512, 23.655], [1.472, 0.113, 17.822], [9.464, 0.752, 17.859], [2.34, 0.706, 19.532], [7.606, 6.016, 23.603], [6.607, 3.989, 18.049], [5.375, 5.897, 16.382], [2.398, 7.764, 21.646], [0.986, 9.515, 22.126], [8.901, 0.764, 23.231], [8.791, 7.611, 16.271], [6.741, 2.676, 16.844], [7.658, 4.013, 19.683], [3.235, 0.926, 15.143], [8.539, 2.666, 16.554], [0.993, 4.598, 17.963], [7.076, 9.451, 14.057], [9.11, 4.729, 18.771], [4.682, 9.571, 16.744], [9.024, 2.557, 19.664], [1.169, 2.587, 16.554], [9.526, 7.45, 19.085], [3.844, 9.82, 15.194], [4.323, 1.978, 12.955], [7.534, 10.56, 15.547], [10.352, 5.988, 18.484], [7.538, 7.753, 15.004], [6.654, 1.141, 17.882], [1.134, 7.512, 16.016], [2.228, 9.099, 15.407], [8.922, 0.924, 16.094]]}, "run_times": ["melt and quench of 2 cells with the learned potential PET-MAD, 64 runs (165 atoms): 2,051 to 6,573 s each on 4 vCPUs (AMD EPYC, Intel Xeon).", "r²SCAN relaxation, 127 runs (165 atoms): 98 to 1,062 s each on 16 vCPUs (AMD EPYC, Intel Xeon).", "HSE06 single point, 3 runs (165 atoms): 389 to 684 s each on 16 vCPUs (AMD EPYC)."]}